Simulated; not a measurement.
{"material": "amorphous As₁₇Se₈₃", "family": "selector and phase-change alloys", "design": {"base": "Se", "second": "As", "second_percent": 17, "third": null, "third_percent": 0, "fourth": null, "fourth_percent": 0}, "nominal_atomic_percent": {"As": 17.0, "Se": 83.0}, "method": "One cell of this glass, which learned potentials quenched from the melt and DFT then relaxed. One cell's values scatter about the glass's. The melts were cooled under a load, which was chosen to bring six trial glasses near their measured densities. So fast a quench leaves more disorder than a real glass has, and the composition may really crystallise or unmix. VASP then calculated the cells in r²SCAN+rVV10 at one k-point, without spin. A cell counts as relaxed if no force is over 0.15 eV/Å. A learned potential proposes how the ions follow a strain or a field, and directions in which it slides are pinned. That can leave one cell's modulus a fifth too high. The moduli are Voigt's averages, an upper bound. Neighbours are counted within 0.4 Å of the sum of their covalent radii but not across four-membered rings, and their means are over the atoms. The mean bond length averages each kind of bond's median. The formation energy is from the elements' crystals and molecules, whose runs had their own cutoff and k-meshes, with no correction. The electrons' responses are plain r²SCAN's. The spectrum is of independent electrons on a finer mesh, with the empty bands raised by HSE06's shift. Tauc's line is fitted where α is 100,000 to 400,000 per cm. The index is at 1550 nm, from that spectrum alone. The index leaves out the defects' absorption, below the Tauc gap or under 0.25 eV in r²SCAN. A nearly gapless cell's index can be a fifth from the others'.", "check_against_measurements": {"summary": "Against measurements on chalcogenide films and glasses, this method's mean error, and its root-mean-square error in a change, were: density 3% low and 4% (32 cases, and 1 with no value); Young's modulus 14% low and 20% (32 cases); index 7% high and 11% (18 cases); dielectric constant κ 4% high and 24% (8 cases, and 2 with no value); Tauc gap 22% low and 29% (27 cases). Over amorphous materials of all sorts, they were 1% high and 2% for 50 bond lengths, and 1% high and 13% for 53 coordination numbers. Between like materials the Tauc gap did no better than predicting no change. There were too few cases to judge dielectric constant κ. No formation energy or thermal conductivity was compared.", "properties": {"density": {"bar": "met", "least_change_taken_as_resolved": "10%"}, "Young's modulus": {"bar": "missed, with an error in a change of 20%, against a bar of 13% and 44% for predicting no change", "least_change_taken_as_resolved": "22%"}, "refractive index": {"bar": "missed, with an error in a change of 11%, against a bar of 3.5% and 22% for predicting no change", "least_change_taken_as_resolved": "13%"}, "mean bond length": {"bar": "missed, with an error in a change of 2.7% among films, against a bar of 2% and 22% for predicting no change", "least_change_taken_as_resolved": "4%"}, "mean coordination number": {"bar": "missed, with an error in a change of 13% (15% among films), against a bar of 10% and 69% for predicting no change", "least_change_taken_as_resolved": "17%"}}, "failed": {"Tauc gap, between like materials": "an error in a change of 29%, against a bar of 9% and 24% for predicting no change"}}, "atoms_in_the_cell": {"As": 18, "Se": 86}, "density_g_per_cm3": 4.333, "youngs_modulus_gpa": 13.78, "mean_coordination": 2.173, "mean_bond_length_angstrom": 2.389, "formation_energy_ev_per_atom": 0.043, "refractive_index": 2.761, "tauc_gap_ev": 1.493, "bulk_modulus_gpa": 11.436, "shear_modulus_gpa": 5.304, "hse06_gap_between_levels_at_gamma_ev": 0.257, "failures": ["It gave no response to a field. Its gap in r²SCAN is under 0.25 eV, which is too narrow for a finite field."], "structure_from_the_learned_potential": {"cubic_cell_side_angstrom": 14.659, "positions_angstrom": {"As": [[5.691, 2.906, 0.412], [1.948, 10.943, 2.535], [9.723, 2.369, 5.061], [14.342, 12.67, 6.599], [6.168, 2.813, 11.691], [1.828, 3.034, 4.885], [5.041, 14.233, 1.204], [11.751, 14.197, 14.561], [10.768, 5.472, 6.166], [5.088, 12.078, 11.752], [2.654, 4.624, 8.161], [13.491, 8.758, 4.695], [2.31, 13.793, 10.54], [6.639, 6.14, 5.028], [14.16, 5.572, 10.03], [0.155, 1.27, 8.76], [5.861, 7.301, 1.573], [9.15, 6.081, 0.832]], "Se": [[6.831, 1.959, 2.591], [12.005, 11.702, 3.905], [10.161, 8.236, 0.252], [2.936, 10.508, 5.94], [3.69, 7.407, 0.514], [3.738, 1.449, 0.534], [7.012, 6.096, 14.43], [1.677, 4.568, 13.774], [0.427, 7.607, 1.8], [4.021, 13.89, 3.357], [8.543, 1.811, 9.464], [13.458, 4.295, 12.0], [14.463, 13.537, 8.859], [8.78, 0.93, 1.857], [0.704, 14.198, 13.881], [8.368, 11.421, 10.185], [12.962, 7.322, 2.804], [8.802, 4.101, 6.411], [11.913, 13.182, 10.856], [4.018, 10.706, 1.333], [10.665, 5.283, 13.809], [4.199, 11.312, 9.592], [1.832, 5.274, 10.336], [3.611, 12.592, 0.006], [10.483, 13.25, 12.693], [11.478, 11.212, 1.613], [11.982, 2.035, 6.01], [13.95, 7.807, 10.979], [13.219, 12.383, 0.563], [8.375, 7.565, 4.096], [10.467, 2.92, 13.827], [10.238, 7.293, 7.642], [0.441, 9.81, 0.989], [0.23, 5.589, 5.81], [2.264, 6.415, 6.606], [10.261, 6.181, 3.906], [2.235, 9.132, 4.079], [11.331, 9.769, 5.045], [1.974, 12.624, 5.701], [9.712, 13.53, 5.222], [4.328, 7.429, 11.882], [13.335, 7.241, 6.58], [0.073, 14.469, 3.45], [12.391, 10.823, 10.648], [7.092, 9.826, 13.709], [5.431, 8.148, 5.607], [4.582, 4.132, 12.771], [6.75, 2.557, 8.086], [10.349, 2.646, 1.53], [4.035, 14.623, 7.523], [13.442, 0.854, 13.462], [0.855, 12.634, 12.162], [8.658, 11.863, 6.408], [12.818, 0.944, 2.835], [6.592, 11.123, 3.822], [1.331, 2.78, 2.493], [1.533, 1.409, 10.73], [9.392, 3.817, 10.27], [13.74, 3.217, 2.529], [12.244, 3.393, 7.898], [5.224, 12.616, 7.944], [6.931, 9.048, 7.231], [4.054, 2.811, 5.036], [7.974, 7.286, 8.357], [2.723, 9.192, 12.011], [4.166, 14.302, 12.024], [12.251, 10.502, 8.356], [5.306, 5.526, 3.116], [7.058, 1.59, 13.611], [5.979, 13.306, 4.462], [7.592, 4.746, 11.522], [9.597, 12.522, 8.594], [14.464, 10.427, 7.477], [2.732, 5.245, 1.044], [12.69, 1.968, 9.726], [4.831, 1.582, 9.037], [8.331, 0.678, 6.006], [7.088, 13.202, 11.125], [1.21, 8.948, 10.267], [4.88, 5.335, 8.796], [7.573, 11.886, 0.096], [4.835, 7.559, 9.573], [8.339, 11.441, 2.271], [9.146, 9.001, 12.961], [14.079, 5.488, 13.903], [0.676, 0.766, 5.498]]}}, "structure_relaxed_by_dft": {"cubic_cell_side_angstrom": 14.612, "positions_angstrom": {"As": [[5.708, 2.892, 0.547], [1.881, 10.779, 2.424], [9.54, 2.712, 5.22], [14.335, 12.711, 6.582], [6.147, 2.57, 11.771], [1.742, 3.011, 4.553], [5.031, 14.068, 1.201], [11.786, 14.214, 14.465], [10.782, 5.625, 6.412], [5.107, 11.976, 11.667], [2.534, 4.625, 8.049], [13.318, 8.779, 4.508], [2.437, 13.82, 10.52], [6.533, 6.027, 5.072], [13.989, 5.663, 10.029], [0.226, 1.283, 8.756], [5.865, 7.297, 1.656], [9.322, 6.191, 0.911]], "Se": [[6.788, 1.815, 2.761], [11.905, 11.728, 3.905], [10.368, 8.292, 0.146], [2.962, 10.515, 5.838], [3.753, 7.27, 0.484], [3.777, 1.409, 0.57], [7.16, 6.13, 14.537], [1.78, 4.476, 13.635], [0.413, 7.331, 1.849], [3.97, 13.7, 3.312], [8.515, 1.483, 9.603], [13.449, 4.225, 11.976], [0.015, 13.496, 8.855], [8.79, 0.973, 1.983], [0.787, 14.153, 13.83], [8.393, 11.364, 10.013], [12.842, 7.14, 2.776], [8.822, 4.281, 6.899], [11.935, 13.307, 10.735], [4.004, 10.534, 1.313], [10.718, 5.262, 13.771], [4.035, 11.296, 9.533], [1.736, 5.419, 10.187], [3.629, 12.41, 14.583], [10.492, 13.347, 12.561], [11.42, 11.288, 1.58], [11.879, 2.227, 5.924], [13.862, 7.818, 11.165], [13.224, 12.363, 0.532], [8.3, 7.444, 4.178], [10.384, 2.918, 13.856], [10.201, 7.572, 7.723], [0.432, 9.498, 0.937], [0.198, 5.625, 5.665], [2.289, 6.394, 6.429], [10.19, 6.074, 4.072], [2.071, 9.084, 4.135], [11.133, 9.75, 4.884], [1.938, 12.614, 5.559], [9.64, 13.755, 5.1], [4.327, 7.412, 11.745], [13.414, 7.351, 6.511], [14.407, 14.404, 3.42], [12.48, 10.949, 10.565], [7.124, 9.779, 13.778], [5.337, 8.038, 5.716], [4.729, 4.069, 12.924], [6.788, 2.476, 8.254], [10.142, 2.864, 1.654], [4.054, 14.551, 7.365], [13.517, 0.863, 13.34], [0.974, 12.583, 12.111], [8.654, 12.009, 6.264], [12.497, 0.967, 2.87], [6.556, 10.982, 3.758], [1.153, 2.543, 2.145], [1.607, 1.462, 10.76], [9.488, 3.364, 10.663], [13.55, 3.128, 2.162], [12.308, 3.431, 7.899], [5.162, 12.532, 7.889], [6.923, 9.148, 7.109], [3.949, 2.737, 4.824], [7.946, 7.51, 8.443], [2.768, 9.185, 11.96], [4.267, 14.243, 12.08], [12.236, 10.496, 8.296], [5.212, 5.497, 3.124], [7.129, 1.536, 13.745], [5.892, 13.106, 4.498], [7.574, 4.493, 11.424], [9.618, 12.532, 8.471], [14.424, 10.43, 7.355], [2.821, 5.088, 1.009], [12.648, 1.869, 9.628], [4.734, 1.568, 8.937], [8.176, 0.838, 5.954], [7.036, 13.125, 10.923], [1.091, 8.993, 10.339], [4.779, 5.207, 8.797], [7.568, 11.886, 0.118], [4.768, 7.47, 9.395], [8.347, 11.468, 2.304], [9.144, 8.983, 12.897], [14.153, 5.443, 13.84], [0.556, 0.86, 5.39]]}}, "run_times": ["melt and quench on a learned NEP in LAMMPS, and an anneal on PET-MAD-S 1.6, 6 runs (97 to 104 atoms): 695 to 974 s each on 4 vCPUs (AMD EPYC, Intel Xeon).", "r²SCAN+rVV10 relaxation in VASP, 6 runs (97 to 104 atoms): 569 to 1,735 s each on 16 vCPUs (Intel Xeon).", "r²SCAN response to a field in VASP, with no result: 119 s on 16 vCPUs (AMD EPYC).", "r²SCAN+rVV10 elastic constants in VASP, 5 runs (97 to 104 atoms): 651 to 1,185 s each on 16 vCPUs (AMD EPYC, Intel Xeon).", "HSE06 levels in VASP, 3 runs (97 to 104 atoms): 146 to 251 s each on 16 vCPUs (AMD EPYC, Intel Xeon).", "r²SCAN optical spectrum in VASP, 3 runs (97 to 104 atoms): 524 to 769 s each on 16 vCPUs (AMD EPYC, Intel Xeon).", "r²SCAN response to a field in VASP, 2 runs (97 to 103 atoms): 1,177 to 1,914 s each on 16 vCPUs (AMD EPYC, Intel Xeon).", "r²SCAN+rVV10 force constants in VASP, 2 runs (97 to 103 atoms): 602 to 726 s each on 16 vCPUs (AMD EPYC)."]}